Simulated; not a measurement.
{"material": "amorphous Ti₀.₇Hf₀.₃O₂ on 4H-SiC", "family": "amorphous insulators on GaN and silicon carbide", "design": {"channel": "4H-SiC", "host": "Ti", "guest": "Hf", "share": 0.3, "nitrogen": 0}, "what": "one periodic stack of amorphous Ti₀.₇Hf₀.₃O₂ and 4H-SiC(0001), with two interfaces", "formula": "Hf10Ti23C120H24O78Si120", "method": "Quenched from the melt with the learned potential PET-MAD, and partly relaxed in r²SCAN with the channel's inner planes held. The barriers use this stack's line-up, HSE06 edges for the channel, and dielectric-dependent PBE0 edges for the vibrating glass. The channel is two mirrored halves, whose backs are capped with hydrogen and face each other across a gap.", "check_against_measurements": {"summary": "Barriers for holes were compared with 18 photoemission values from three groups, mostly of simple oxides on GaN. A change of insulator within one group's values was 0.63 eV off, against 1.03 eV for predicting no change, but among the metal oxides alone it was hardly better than predicting no change. Barriers for electrons failed the same check (1.6 eV off, no better than no change), and oxynitrides, the interface's own dipole and the other properties are unchecked.", "properties": {"barrier for holes": {"bar": "missed, with an error in a change of 0.63 eV, where 0.5 was allowed and predicting no change gives 1.03", "least_change_taken_as_resolved": "0.65 eV"}}, "failed": {"barrier for electrons": "an error in a change of 1.63 eV, against a bar of 0.50 and 1.60 for predicting no change"}}, "known_limit": "Against 12 measured cases on GaN and SiC, ten of this method's conduction edges were within about 0.8 eV, as often high as low. MgO's was about 3 eV too low, and that of an oxide of Al and Ti 1.5 eV too high. So a change in the barrier for electrons between insulators was no better than predicting none.", "caveats": ["By our own rule, a cell is partly crystallised if its cations' strongest Bragg peak is over half a perfect crystal's. Glassy ones have 0.15 to 0.4 of it, and some lie between.", "The hybrid's gaps of these glasses can miss those of real films by about 2 eV either way. Silica's is 9.9 eV against a measured 8.9 (Afanas'ev and Stesmans, 2000), and MgO's barriers on GaN are 2.3 eV for holes and 0.1 for electrons, against a measured 1.2 and 2.8 (Supardan and colleagues, 2019)."], "quench_ps": 13.8, "partly_crystallised": false, "strongest_bragg_peak_of_the_cations": 0.219, "barriers_ev": {"electrons": -0.112, "holes": 1.89}, "r2scan_gap_at_one_k_point_ev": 1.513, "largest_force_left_ev_angstrom": 0.089, "structure_from_learned_potential": {"lattice_angstrom": [[9.228, 5.328, 0.0], [-9.228, 5.328, 0.0], [0.0, 0.0, 45.146]], "sites_fractional": [["Si", 0.9986, 0.5054, 0.607], ["Si", 0.1662, 0.8385, 0.6063], ["Si", 0.0008, 0.0011, 0.607], ["Si", 0.165, 0.333, 0.6065], ["Si", 0.3297, 0.6655, 0.6079], ["Si", 0.3344, 0.1693, 0.6072], ["Si", 0.4972, 0.5037, 0.6064], ["Si", 0.6684, 0.8395, 0.6099], ["Si", 0.4965, 0.0017, 0.607], ["Si", 0.6635, 0.3373, 0.6059], ["Si", 0.8292, 0.6689, 0.6083], ["Si", 0.8304, 0.1772, 0.6092], ["C", 0.166, 0.6702, 0.5935], ["C", 0.3319, 0.0024, 0.5923], ["C", 0.1665, 0.1675, 0.5931], ["C", 0.3307, 0.5013, 0.5926], ["C", 0.4993, 0.834, 0.5948], ["C", 0.4981, 0.3372, 0.5927], ["C", 0.6656, 0.6721, 0.5939], ["C", 0.8334, 0.0073, 0.5954], ["C", 0.6636, 0.169, 0.5932], ["C", 0.8324, 0.504, 0.593], ["C", 0.9968, 0.8327, 0.5931], ["C", 0.9991, 0.3377, 0.5939], ["Si", 0.1665, 0.6671, 0.5514], ["Si", 0.333, 0.0004, 0.551], ["Si", 0.1667, 0.1666, 0.5514], ["Si", 0.3329, 0.5003, 0.5512], ["Si", 0.5001, 0.833, 0.5521], ["Si", 0.4995, 0.3338, 0.5511], ["Si", 0.6667, 0.6682, 0.5518], ["Si", 0.833, 0.0015, 0.5523], ["Si", 0.6663, 0.1669, 0.5514], ["Si", 0.8334, 0.5011, 0.5513], ["Si", 0.9992, 0.8328, 0.5514], ["Si", 0.9995, 0.3339, 0.5516], ["C", 0.1667, 0.5, 0.5374], ["C", 0.3333, 0.8333, 0.5374], ["C", 0.1667, 1.0, 0.5374], ["C", 0.3333, 0.3333, 0.5374], ["C", 0.5, 0.6667, 0.5374], ["C", 0.5, 0.1667, 0.5374], ["C", 0.6667, 0.5, 0.5374], ["C", 0.8333, 0.8333, 0.5374], ["C", 0.6667, 1.0, 0.5374], ["C", 0.8333, 0.3333, 0.5374], ["C", 0.0, 0.6667, 0.5374], ["C", 0.0, 0.1667, 0.5374], ["Si", 0.1667, 0.5, 0.4955], ["Si", 0.3333, 0.8333, 0.4955], ["Si", 0.1667, 1.0, 0.4955], ["Si", 0.3333, 0.3333, 0.4955], ["Si", 0.5, 0.6667, 0.4955], ["Si", 0.5, 0.1667, 0.4955], ["Si", 0.6667, 0.5, 0.4955], ["Si", 0.8333, 0.8333, 0.4955], ["Si", 0.6667, 1.0, 0.4955], ["Si", 0.8333, 0.3333, 0.4955], ["Si", 0.0, 0.6667, 0.4955], ["Si", 0.0, 0.1667, 0.4955], ["C", 0.1667, 0.6667, 0.4815], ["C", 0.3333, 0.0, 0.4815], ["C", 0.1667, 0.1667, 0.4815], ["C", 0.3333, 0.5, 0.4815], ["C", 0.5, 0.8333, 0.4815], ["C", 0.5, 0.3333, 0.4815], ["C", 0.6667, 0.6667, 0.4815], ["C", 0.8333, 0.0, 0.4815], ["C", 0.6667, 0.1667, 0.4815], ["C", 0.8333, 0.5, 0.4815], ["C", 0.0, 0.8333, 0.4815], ["C", 0.0, 0.3333, 0.4815], ["Si", 0.1667, 0.6667, 0.4397], ["Si", 0.3333, 0.0, 0.4397], ["Si", 0.1667, 0.1667, 0.4397], ["Si", 0.3333, 0.5, 0.4397], ["Si", 0.5, 0.8333, 0.4397], ["Si", 0.5, 0.3333, 0.4397], ["Si", 0.6667, 0.6667, 0.4397], ["Si", 0.8333, 0.0, 0.4397], ["Si", 0.6667, 0.1667, 0.4397], ["Si", 0.8333, 0.5, 0.4397], ["Si", 0.0, 0.8333, 0.4397], ["Si", 0.0, 0.3333, 0.4397], ["C", 1.0, 0.5, 0.4259], ["C", 0.1667, 0.8333, 0.4259], ["C", 0.0, 0.0, 0.4259], ["C", 0.1667, 0.3333, 0.4259], ["C", 0.3333, 0.6667, 0.4259], ["C", 0.3333, 0.1667, 0.4259], ["C", 0.5, 0.5, 0.4259], ["C", 0.6667, 0.8333, 0.4259], ["C", 0.5, 1.0, 0.4259], ["C", 0.6667, 0.3333, 0.4259], ["C", 0.8333, 0.6667, 0.4259], ["C", 0.8333, 0.1667, 0.4259], ["Si", 1.0, 0.5, 0.3839], ["Si", 0.1667, 0.8333, 0.3839], ["Si", 0.0, 0.0, 0.3839], ["Si", 0.1667, 0.3333, 0.3839], ["Si", 0.3333, 0.6667, 0.3839], ["Si", 0.3333, 0.1667, 0.3839], ["Si", 0.5, 0.5, 0.3839], ["Si", 0.6667, 0.8333, 0.3839], ["Si", 0.5, 1.0, 0.3839], ["Si", 0.6667, 0.3333, 0.3839], ["Si", 0.8333, 0.6667, 0.3839], ["Si", 0.8333, 0.1667, 0.3839], ["C", 0.1667, 0.6667, 0.37], ["C", 0.3333, 0.0, 0.37], ["C", 0.1667, 0.1667, 0.37], ["C", 0.3333, 0.5, 0.37], ["C", 0.5, 0.8333, 0.37], ["C", 0.5, 0.3333, 0.37], ["C", 0.6667, 0.6667, 0.37], ["C", 0.8333, 0.0, 0.37], ["C", 0.6667, 0.1667, 0.37], ["C", 0.8333, 0.5, 0.37], ["C", 0.0, 0.8333, 0.37], ["C", 0.0, 0.3333, 0.37], ["H", 0.1667, 0.6667, 0.3463], ["H", 0.3333, 0.0, 0.3463], ["H", 0.1667, 0.1667, 0.3463], ["H", 0.3333, 0.5, 0.3463], ["H", 0.5, 0.8333, 0.3463], ["H", 0.5, 0.3333, 0.3463], ["H", 0.6667, 0.6667, 0.3463], ["H", 0.8333, 0.0, 0.3463], ["H", 0.6667, 0.1667, 0.3463], ["H", 0.8333, 0.5, 0.3463], ["H", 0.0, 0.8333, 0.3463], ["H", 0.0, 0.3333, 0.3463], ["Si", 0.9996, 0.5009, 0.9969], ["Si", 0.1644, 0.8349, 0.001], ["Si", 0.996, 0.9985, 0.9995], ["Si", 0.1697, 0.3371, 0.9995], ["Si", 0.3359, 0.6669, 0.9998], ["Si", 0.3374, 0.1686, 0.001], ["Si", 0.4991, 0.4991, 0.0011], ["Si", 0.6668, 0.8378, 0.0001], ["Si", 0.4977, 0.9965, 0.0011], ["Si", 0.6671, 0.3351, 0.0007], ["Si", 0.8348, 0.6679, 0.0008], ["Si", 0.8366, 0.168, 0.9995], ["C", 0.1669, 0.6669, 0.0124], ["C", 0.333, 0.0003, 0.0147], ["C", 0.1666, 0.1666, 0.0125], ["C", 0.3343, 0.5013, 0.0145], ["C", 0.4997, 0.8325, 0.0148], ["C", 0.501, 0.3346, 0.0152], ["C", 0.6665, 0.6685, 0.0131], ["C", 0.8334, 0.0011, 0.0145], ["C", 0.6669, 0.1664, 0.013], ["C", 0.8351, 0.5006, 0.0136], ["C", 0.9994, 0.8351, 0.0148], ["C", 0.0019, 0.3364, 0.0129], ["Si", 0.1664, 0.6661, 0.0551], ["Si", 0.3332, 1.0, 0.0562], ["Si", 0.1663, 0.1666, 0.0552], ["Si", 0.3333, 0.5003, 0.056], ["Si", 0.4999, 0.833, 0.0561], ["Si", 0.5001, 0.3336, 0.0563], ["Si", 0.6666, 0.6672, 0.0555], ["Si", 0.8334, 0.0002, 0.0558], ["Si", 0.6669, 0.1666, 0.0554], ["Si", 0.8342, 0.5001, 0.0555], ["Si", 0.9999, 0.8339, 0.0561], ["Si", 0.0004, 0.3343, 0.0551], ["C", 0.1667, 0.5, 0.0696], ["C", 0.3333, 0.8333, 0.0696], ["C", 0.1667, 1.0, 0.0696], ["C", 0.3333, 0.3333, 0.0696], ["C", 0.5, 0.6667, 0.0696], ["C", 0.5, 0.1667, 0.0696], ["C", 0.6667, 0.5, 0.0696], ["C", 0.8333, 0.8333, 0.0696], ["C", 0.6667, 1.0, 0.0696], ["C", 0.8333, 0.3333, 0.0696], ["C", 0.0, 0.6667, 0.0696], ["C", 0.0, 0.1667, 0.0696], ["Si", 0.1667, 0.5, 0.1115], ["Si", 0.3333, 0.8333, 0.1115], ["Si", 0.1667, 1.0, 0.1115], ["Si", 0.3333, 0.3333, 0.1115], ["Si", 0.5, 0.6667, 0.1115], ["Si", 0.5, 0.1667, 0.1115], ["Si", 0.6667, 0.5, 0.1115], ["Si", 0.8333, 0.8333, 0.1115], ["Si", 0.6667, 1.0, 0.1115], ["Si", 0.8333, 0.3333, 0.1115], ["Si", 0.0, 0.6667, 0.1115], ["Si", 0.0, 0.1667, 0.1115], ["C", 0.1667, 0.6667, 0.1255], ["C", 0.3333, 0.0, 0.1255], ["C", 0.1667, 0.1667, 0.1255], ["C", 0.3333, 0.5, 0.1255], ["C", 0.5, 0.8333, 0.1255], ["C", 0.5, 0.3333, 0.1255], ["C", 0.6667, 0.6667, 0.1255], ["C", 0.8333, 0.0, 0.1255], ["C", 0.6667, 0.1667, 0.1255], ["C", 0.8333, 0.5, 0.1255], ["C", 0.0, 0.8333, 0.1255], ["C", 0.0, 0.3333, 0.1255], ["Si", 0.1667, 0.6667, 0.1673], ["Si", 0.3333, 0.0, 0.1673], ["Si", 0.1667, 0.1667, 0.1673], ["Si", 0.3333, 0.5, 0.1673], ["Si", 0.5, 0.8333, 0.1673], ["Si", 0.5, 0.3333, 0.1673], ["Si", 0.6667, 0.6667, 0.1673], ["Si", 0.8333, 0.0, 0.1673], ["Si", 0.6667, 0.1667, 0.1673], ["Si", 0.8333, 0.5, 0.1673], ["Si", 0.0, 0.8333, 0.1673], ["Si", 0.0, 0.3333, 0.1673], ["C", 1.0, 0.5, 0.1811], ["C", 0.1667, 0.8333, 0.1811], ["C", 0.0, 0.0, 0.1811], ["C", 0.1667, 0.3333, 0.1811], ["C", 0.3333, 0.6667, 0.1811], ["C", 0.3333, 0.1667, 0.1811], ["C", 0.5, 0.5, 0.1811], ["C", 0.6667, 0.8333, 0.1811], ["C", 0.5, 1.0, 0.1811], ["C", 0.6667, 0.3333, 0.1811], ["C", 0.8333, 0.6667, 0.1811], ["C", 0.8333, 0.1667, 0.1811], ["Si", 1.0, 0.5, 0.2231], ["Si", 0.1667, 0.8333, 0.2231], ["Si", 0.0, 0.0, 0.2231], ["Si", 0.1667, 0.3333, 0.2231], ["Si", 0.3333, 0.6667, 0.2231], ["Si", 0.3333, 0.1667, 0.2231], ["Si", 0.5, 0.5, 0.2231], ["Si", 0.6667, 0.8333, 0.2231], ["Si", 0.5, 1.0, 0.2231], ["Si", 0.6667, 0.3333, 0.2231], ["Si", 0.8333, 0.6667, 0.2231], ["Si", 0.8333, 0.1667, 0.2231], ["C", 0.1667, 0.6667, 0.2371], ["C", 0.3333, 0.0, 0.2371], ["C", 0.1667, 0.1667, 0.2371], ["C", 0.3333, 0.5, 0.2371], ["C", 0.5, 0.8333, 0.2371], ["C", 0.5, 0.3333, 0.2371], ["C", 0.6667, 0.6667, 0.2371], ["C", 0.8333, 0.0, 0.2371], ["C", 0.6667, 0.1667, 0.2371], ["C", 0.8333, 0.5, 0.2371], ["C", 0.0, 0.8333, 0.2371], ["C", 0.0, 0.3333, 0.2371], ["H", 0.1667, 0.6667, 0.2608], ["H", 0.3333, 0.0, 0.2608], ["H", 0.1667, 0.1667, 0.2608], ["H", 0.3333, 0.5, 0.2608], ["H", 0.5, 0.8333, 0.2608], ["H", 0.5, 0.3333, 0.2608], ["H", 0.6667, 0.6667, 0.2608], ["H", 0.8333, 0.0, 0.2608], ["H", 0.6667, 0.1667, 0.2608], ["H", 0.8333, 0.5, 0.2608], ["H", 0.0, 0.8333, 0.2608], ["H", 0.0, 0.3333, 0.2608], ["Ti", 0.5263, 0.8313, 0.7851], ["O", 0.8158, 0.6678, 0.6448], ["O", 0.637, 0.8074, 0.8647], ["O", 0.1712, 0.8446, 0.643], ["O", 0.3531, 0.3384, 0.9155], ["Hf", 0.2997, 0.4725, 0.6708], ["Ti", 0.4861, 0.3628, 0.8799], ["O", 0.1578, 0.85, 0.9647], ["O", 0.0717, 0.551, 0.7637], ["O", 0.0157, 0.6855, 0.8288], ["O", 0.6565, 0.3437, 0.9647], ["O", 0.8185, 0.8239, 0.9169], ["Ti", 0.9728, 0.7073, 0.866], ["O", 0.4819, 0.2167, 0.8028], ["O", 0.403, 0.6983, 0.8131], ["O", 0.5364, 0.5212, 0.8095], ["Ti", 0.5164, 0.6427, 0.8328], ["O", 0.9053, 0.349, 0.7028], ["O", 0.7116, 0.1029, 0.8631], ["O", 0.4629, 0.4742, 0.6952], ["O", 0.6656, 0.2169, 0.7489], ["O", 0.7083, 0.6947, 0.6968], ["O", 0.6703, 0.3553, 0.642], ["O", 0.3542, 0.6658, 0.9634], ["O", 0.588, 0.5087, 0.7486], ["Ti", 0.8271, 0.3691, 0.6659], ["O", 0.0705, 0.0712, 0.761], ["O", 0.1745, 0.495, 0.9145], ["O", 0.191, 0.3557, 0.9637], ["O", 0.3126, 0.8492, 0.6901], ["O", 0.0079, 0.986, 0.6425], ["Hf", 0.809, 0.3288, 0.8633], ["Ti", 0.363, 0.1081, 0.8312], ["Ti", 0.3696, 0.0383, 0.6683], ["O", 0.5173, 0.7649, 0.7021], ["Ti", 0.1318, 0.0795, 0.8865], ["O", 0.4979, 0.1119, 0.6974], ["Ti", 0.7413, 0.9757, 0.8348], ["O", 0.6505, 0.9766, 0.9151], ["O", 0.9207, 0.9496, 0.6976], ["Hf", 0.3295, 0.9981, 0.9382], ["O", 0.486, 0.0027, 0.6428], ["Hf", 0.1168, 0.4489, 0.7326], ["O", 0.367, 0.219, 0.7424], ["O", 0.3621, 0.1723, 0.9647], ["Hf", 0.848, 0.0332, 0.9326], ["O", 0.8499, 0.6796, 0.9649], ["O", 0.1765, 0.3149, 0.7057], ["Hf", 0.7023, 0.6507, 0.7819], ["Hf", 0.1803, 0.1476, 0.7238], ["Hf", 0.4883, 0.9326, 0.7162], ["O", 0.474, 0.971, 0.9652], ["Ti", 0.5343, 0.0407, 0.8876], ["O", 0.6401, 0.0005, 0.8055], ["Ti", 0.0163, 0.8843, 0.6745], ["O", 0.3108, 0.2004, 0.8626], ["O", 0.678, 0.7908, 0.8123], ["O", 0.712, 0.0231, 0.7103], ["O", 0.8974, 0.3686, 0.8239], ["Hf", 0.95, 0.5331, 0.7977], ["O", 0.3476, 0.1658, 0.6431], ["Ti", 0.1563, 0.6936, 0.672], ["O", 0.9907, 0.5138, 0.6445], ["Ti", 0.8066, 0.2039, 0.7296], ["O", 0.9965, 0.5024, 0.9608], ["Ti", 0.6668, 0.6932, 0.8912], ["O", 0.6253, 0.4769, 0.911], ["O", 0.6629, 0.8566, 0.9638], ["O", 0.1922, 0.0194, 0.6918], ["O", 0.4879, 0.162, 0.9118], ["O", 0.8613, 0.3144, 0.9079], ["Ti", 0.6536, 0.5344, 0.6721], ["O", 0.9143, 0.7931, 0.7851], ["O", 0.4956, 0.6622, 0.9182], ["O", 0.8483, 0.1632, 0.9639], ["O", 0.9741, 0.983, 0.9632], ["O", 0.4388, 0.8877, 0.7581], ["O", 0.9236, 0.0371, 0.823], ["O", 0.7845, 0.6575, 0.8669], ["O", 0.4908, 0.5065, 0.6427], ["O", 0.7553, 0.4854, 0.7843], ["Ti", 0.0237, 0.9796, 0.7956], ["O", 0.8246, 0.2146, 0.6448], ["Ti", 0.3093, 0.4757, 0.9339], ["O", 0.3093, 0.6446, 0.6441], ["O", 0.0227, 0.7176, 0.6896], ["Ti", 0.9716, 0.809, 0.9379], ["O", 0.614, 0.7579, 0.7581], ["O", 0.4899, 0.4817, 0.9646], ["O", 0.388, 0.8791, 0.9115], ["O", 0.007, 0.6981, 0.914], ["O", 0.6808, 0.8537, 0.6468], ["Hf", 0.5551, 0.3086, 0.7634], ["Ti", 0.9988, 0.4926, 0.9182], ["O", 0.1857, 0.5584, 0.6933], ["O", 0.732, 0.4472, 0.691], ["O", 0.3312, 0.54, 0.7431], ["Ti", 0.7189, 0.8664, 0.6866], ["O", 0.1699, 0.3296, 0.6425], ["O", 0.4892, 0.5258, 0.8679], ["O", 0.4189, 0.0026, 0.8561], ["O", 0.9624, 0.2554, 0.7509], ["O", 0.1574, 0.9966, 0.9197], ["O", 0.6164, 0.319, 0.8623], ["Ti", 0.5031, 0.8185, 0.9366], ["O", 0.194, 0.0099, 0.8126], ["Ti", 0.5242, 0.3561, 0.9412], ["Ti", 0.5051, 0.6036, 0.7274], ["O", 0.968, 0.5297, 0.8763], ["O", 0.9978, 0.1203, 0.9007], ["O", 0.0548, 0.9126, 0.8676]]}, "structure_after_r2scan": {"lattice_angstrom": [[9.228, 5.328, 0.0], [-9.228, 5.328, 0.0], [0.0, 0.0, 45.146]], "sites_fractional": [["Si", 0.9978, 0.5016, 0.6068], ["Si", 0.1662, 0.8353, 0.6061], ["Si", 0.001, 0.9983, 0.6071], ["Si", 0.1648, 0.3302, 0.6062], ["Si", 0.3289, 0.662, 0.6079], ["Si", 0.3341, 0.1662, 0.607], ["Si", 0.4967, 0.5009, 0.6061], ["Si", 0.6677, 0.836, 0.6093], ["Si", 0.4958, 0.9986, 0.6067], ["Si", 0.6638, 0.3353, 0.6057], ["Si", 0.8292, 0.6662, 0.6081], ["Si", 0.8299, 0.1734, 0.6086], ["C", 0.1654, 0.6672, 0.5936], ["C", 0.3315, 0.9997, 0.5922], ["C", 0.1663, 0.165, 0.5931], ["C", 0.3303, 0.4988, 0.5926], ["C", 0.4986, 0.8312, 0.5948], ["C", 0.498, 0.3347, 0.5927], ["C", 0.6653, 0.6691, 0.5938], ["C", 0.8334, 0.0044, 0.5954], ["C", 0.663, 0.1666, 0.5932], ["C", 0.8324, 0.5016, 0.5929], ["C", 0.997, 0.8305, 0.5931], ["C", 0.9988, 0.3348, 0.5937], ["Si", 0.1663, 0.6665, 0.5514], ["Si", 0.3329, 0.0, 0.551], ["Si", 0.1668, 0.1661, 0.5514], ["Si", 0.3329, 0.5, 0.5511], ["Si", 0.4998, 0.8324, 0.552], ["Si", 0.4994, 0.3333, 0.5511], ["Si", 0.6666, 0.6675, 0.5517], ["Si", 0.8331, 0.001, 0.5522], ["Si", 0.666, 0.1665, 0.5514], ["Si", 0.8335, 0.5008, 0.5512], ["Si", 0.9992, 0.8323, 0.5514], ["Si", 0.9995, 0.3334, 0.5515], ["C", 0.1667, 0.5, 0.5374], ["C", 0.3333, 0.8333, 0.5374], ["C", 0.1667, 1.0, 0.5374], ["C", 0.3333, 0.3333, 0.5374], ["C", 0.5, 0.6667, 0.5374], ["C", 0.5, 0.1667, 0.5374], ["C", 0.6667, 0.5, 0.5374], ["C", 0.8333, 0.8333, 0.5374], ["C", 0.6667, 1.0, 0.5374], ["C", 0.8333, 0.3333, 0.5374], ["C", 0.0, 0.6667, 0.5374], ["C", 0.0, 0.1667, 0.5374], ["Si", 0.1667, 0.5, 0.4955], ["Si", 0.3333, 0.8333, 0.4955], ["Si", 0.1667, 1.0, 0.4955], ["Si", 0.3333, 0.3333, 0.4955], ["Si", 0.5, 0.6667, 0.4955], ["Si", 0.5, 0.1667, 0.4955], ["Si", 0.6667, 0.5, 0.4955], ["Si", 0.8333, 0.8333, 0.4955], ["Si", 0.6667, 1.0, 0.4955], ["Si", 0.8333, 0.3333, 0.4955], ["Si", 0.0, 0.6667, 0.4955], ["Si", 0.0, 0.1667, 0.4955], ["C", 0.1667, 0.6667, 0.4815], ["C", 0.3333, 0.0, 0.4815], ["C", 0.1667, 0.1667, 0.4815], ["C", 0.3333, 0.5, 0.4815], ["C", 0.5, 0.8333, 0.4815], ["C", 0.5, 0.3333, 0.4815], ["C", 0.6667, 0.6667, 0.4815], ["C", 0.8333, 0.0, 0.4815], ["C", 0.6667, 0.1667, 0.4815], ["C", 0.8333, 0.5, 0.4815], ["C", 0.0, 0.8333, 0.4815], ["C", 0.0, 0.3333, 0.4815], ["Si", 0.1667, 0.6667, 0.4397], ["Si", 0.3333, 0.0, 0.4397], ["Si", 0.1667, 0.1667, 0.4397], ["Si", 0.3333, 0.5, 0.4397], ["Si", 0.5, 0.8333, 0.4397], ["Si", 0.5, 0.3333, 0.4397], ["Si", 0.6667, 0.6667, 0.4397], ["Si", 0.8333, 0.0, 0.4397], ["Si", 0.6667, 0.1667, 0.4397], ["Si", 0.8333, 0.5, 0.4397], ["Si", 0.0, 0.8333, 0.4397], ["Si", 0.0, 0.3333, 0.4397], ["C", 1.0, 0.5, 0.4259], ["C", 0.1667, 0.8333, 0.4259], ["C", 0.0, 0.0, 0.4259], ["C", 0.1667, 0.3333, 0.4259], ["C", 0.3333, 0.6667, 0.4259], ["C", 0.3333, 0.1667, 0.4259], ["C", 0.5, 0.5, 0.4259], ["C", 0.6667, 0.8333, 0.4259], ["C", 0.5, 1.0, 0.4259], ["C", 0.6667, 0.3333, 0.4259], ["C", 0.8333, 0.6667, 0.4259], ["C", 0.8333, 0.1667, 0.4259], ["Si", 1.0, 0.5, 0.3839], ["Si", 0.1667, 0.8333, 0.3839], ["Si", 0.0, 0.0, 0.3839], ["Si", 0.1667, 0.3333, 0.3839], ["Si", 0.3333, 0.6667, 0.3839], ["Si", 0.3333, 0.1667, 0.3839], ["Si", 0.5, 0.5, 0.3839], ["Si", 0.6667, 0.8333, 0.3839], ["Si", 0.5, 1.0, 0.3839], ["Si", 0.6667, 0.3333, 0.3839], ["Si", 0.8333, 0.6667, 0.3839], ["Si", 0.8333, 0.1667, 0.3839], ["C", 0.1667, 0.6667, 0.37], ["C", 0.3333, 0.0, 0.37], ["C", 0.1667, 0.1667, 0.37], ["C", 0.3333, 0.5, 0.37], ["C", 0.5, 0.8333, 0.37], ["C", 0.5, 0.3333, 0.37], ["C", 0.6667, 0.6667, 0.37], ["C", 0.8333, 0.0, 0.37], ["C", 0.6667, 0.1667, 0.37], ["C", 0.8333, 0.5, 0.37], ["C", 0.0, 0.8333, 0.37], ["C", 0.0, 0.3333, 0.37], ["H", 0.1667, 0.6667, 0.3463], ["H", 0.3333, 0.0, 0.3463], ["H", 0.1667, 0.1667, 0.3463], ["H", 0.3333, 0.5, 0.3463], ["H", 0.5, 0.8333, 0.3463], ["H", 0.5, 0.3333, 0.3463], ["H", 0.6667, 0.6667, 0.3463], ["H", 0.8333, 0.0, 0.3463], ["H", 0.6667, 0.1667, 0.3463], ["H", 0.8333, 0.5, 0.3463], ["H", 0.0, 0.8333, 0.3463], ["H", 0.0, 0.3333, 0.3463], ["Si", 0.9999, 0.498, 0.997], ["Si", 0.1653, 0.8334, 0.0008], ["Si", 0.9971, 0.9971, 0.9992], ["Si", 0.1705, 0.3351, 0.9993], ["Si", 0.3368, 0.665, 0.9996], ["Si", 0.3387, 0.1671, 0.0006], ["Si", 0.5002, 0.498, 0.0012], ["Si", 0.6682, 0.8364, 0.9999], ["Si", 0.4988, 0.9946, 0.0009], ["Si", 0.6684, 0.3336, 0.0007], ["Si", 0.8361, 0.6662, 0.0006], ["Si", 0.8374, 0.1661, 0.9993], ["C", 0.1677, 0.6654, 0.012], ["C", 0.334, 0.9989, 0.0144], ["C", 0.1678, 0.1652, 0.0121], ["C", 0.335, 0.4997, 0.0144], ["C", 0.5007, 0.8308, 0.0145], ["C", 0.5019, 0.3333, 0.015], ["C", 0.6679, 0.6672, 0.0129], ["C", 0.8345, 0.9998, 0.0142], ["C", 0.6678, 0.1649, 0.0127], ["C", 0.8359, 0.4993, 0.0135], ["C", 0.0002, 0.8337, 0.0145], ["C", 0.0026, 0.3343, 0.0128], ["Si", 0.1665, 0.6659, 0.055], ["Si", 0.3333, 0.9998, 0.056], ["Si", 0.1664, 0.1661, 0.0551], ["Si", 0.3334, 0.5, 0.0559], ["Si", 0.5, 0.8326, 0.056], ["Si", 0.5001, 0.3332, 0.0562], ["Si", 0.6668, 0.667, 0.0555], ["Si", 0.8336, 0.9999, 0.0557], ["Si", 0.667, 0.1663, 0.0553], ["Si", 0.8342, 0.4998, 0.0555], ["Si", 0.9999, 0.8336, 0.0559], ["Si", 0.0005, 0.3338, 0.055], ["C", 0.1667, 0.5, 0.0696], ["C", 0.3333, 0.8333, 0.0696], ["C", 0.1667, 1.0, 0.0696], ["C", 0.3333, 0.3333, 0.0696], ["C", 0.5, 0.6667, 0.0696], ["C", 0.5, 0.1667, 0.0696], ["C", 0.6667, 0.5, 0.0696], ["C", 0.8333, 0.8333, 0.0696], ["C", 0.6667, 1.0, 0.0696], ["C", 0.8333, 0.3333, 0.0696], ["C", 0.0, 0.6667, 0.0696], ["C", 0.0, 0.1667, 0.0696], ["Si", 0.1667, 0.5, 0.1115], ["Si", 0.3333, 0.8333, 0.1115], ["Si", 0.1667, 1.0, 0.1115], ["Si", 0.3333, 0.3333, 0.1115], ["Si", 0.5, 0.6667, 0.1115], ["Si", 0.5, 0.1667, 0.1115], ["Si", 0.6667, 0.5, 0.1115], ["Si", 0.8333, 0.8333, 0.1115], ["Si", 0.6667, 1.0, 0.1115], ["Si", 0.8333, 0.3333, 0.1115], ["Si", 0.0, 0.6667, 0.1115], ["Si", 0.0, 0.1667, 0.1115], ["C", 0.1667, 0.6667, 0.1255], ["C", 0.3333, 0.0, 0.1255], ["C", 0.1667, 0.1667, 0.1255], ["C", 0.3333, 0.5, 0.1255], ["C", 0.5, 0.8333, 0.1255], ["C", 0.5, 0.3333, 0.1255], ["C", 0.6667, 0.6667, 0.1255], ["C", 0.8333, 0.0, 0.1255], ["C", 0.6667, 0.1667, 0.1255], ["C", 0.8333, 0.5, 0.1255], ["C", 0.0, 0.8333, 0.1255], ["C", 0.0, 0.3333, 0.1255], ["Si", 0.1667, 0.6667, 0.1673], ["Si", 0.3333, 0.0, 0.1673], ["Si", 0.1667, 0.1667, 0.1673], ["Si", 0.3333, 0.5, 0.1673], ["Si", 0.5, 0.8333, 0.1673], ["Si", 0.5, 0.3333, 0.1673], ["Si", 0.6667, 0.6667, 0.1673], ["Si", 0.8333, 0.0, 0.1673], ["Si", 0.6667, 0.1667, 0.1673], ["Si", 0.8333, 0.5, 0.1673], ["Si", 0.0, 0.8333, 0.1673], ["Si", 0.0, 0.3333, 0.1673], ["C", 1.0, 0.5, 0.1811], ["C", 0.1667, 0.8333, 0.1811], ["C", 0.0, 0.0, 0.1811], ["C", 0.1667, 0.3333, 0.1811], ["C", 0.3333, 0.6667, 0.1811], ["C", 0.3333, 0.1667, 0.1811], ["C", 0.5, 0.5, 0.1811], ["C", 0.6667, 0.8333, 0.1811], ["C", 0.5, 1.0, 0.1811], ["C", 0.6667, 0.3333, 0.1811], ["C", 0.8333, 0.6667, 0.1811], ["C", 0.8333, 0.1667, 0.1811], ["Si", 1.0, 0.5, 0.2231], ["Si", 0.1667, 0.8333, 0.2231], ["Si", 0.0, 0.0, 0.2231], ["Si", 0.1667, 0.3333, 0.2231], ["Si", 0.3333, 0.6667, 0.2231], ["Si", 0.3333, 0.1667, 0.2231], ["Si", 0.5, 0.5, 0.2231], ["Si", 0.6667, 0.8333, 0.2231], ["Si", 0.5, 1.0, 0.2231], ["Si", 0.6667, 0.3333, 0.2231], ["Si", 0.8333, 0.6667, 0.2231], ["Si", 0.8333, 0.1667, 0.2231], ["C", 0.1667, 0.6667, 0.2371], ["C", 0.3333, 0.0, 0.2371], ["C", 0.1667, 0.1667, 0.2371], ["C", 0.3333, 0.5, 0.2371], ["C", 0.5, 0.8333, 0.2371], ["C", 0.5, 0.3333, 0.2371], ["C", 0.6667, 0.6667, 0.2371], ["C", 0.8333, 0.0, 0.2371], ["C", 0.6667, 0.1667, 0.2371], ["C", 0.8333, 0.5, 0.2371], ["C", 0.0, 0.8333, 0.2371], ["C", 0.0, 0.3333, 0.2371], ["H", 0.1667, 0.6667, 0.2608], ["H", 0.3333, 0.0, 0.2608], ["H", 0.1667, 0.1667, 0.2608], ["H", 0.3333, 0.5, 0.2608], ["H", 0.5, 0.8333, 0.2608], ["H", 0.5, 0.3333, 0.2608], ["H", 0.6667, 0.6667, 0.2608], ["H", 0.8333, 0.0, 0.2608], ["H", 0.6667, 0.1667, 0.2608], ["H", 0.8333, 0.5, 0.2608], ["H", 0.0, 0.8333, 0.2608], ["H", 0.0, 0.3333, 0.2608], ["Ti", 0.5358, 0.8155, 0.7839], ["O", 0.8179, 0.6642, 0.6448], ["O", 0.6438, 0.7959, 0.8639], ["O", 0.1725, 0.8389, 0.6431], ["O", 0.3594, 0.3362, 0.9153], ["Hf", 0.2997, 0.4625, 0.6708], ["Ti", 0.4923, 0.3515, 0.88], ["O", 0.1601, 0.8487, 0.9644], ["O", 0.0661, 0.5321, 0.7637], ["O", 0.0352, 0.6769, 0.8324], ["O", 0.6607, 0.3427, 0.9645], ["O", 0.8231, 0.8205, 0.9163], ["Ti", 0.9804, 0.6998, 0.868], ["O", 0.4853, 0.1993, 0.8026], ["O", 0.4128, 0.6844, 0.8117], ["O", 0.5375, 0.502, 0.8088], ["Ti", 0.5244, 0.6287, 0.8321], ["O", 0.9049, 0.3364, 0.7031], ["O", 0.7176, 0.0901, 0.8616], ["O", 0.4638, 0.4588, 0.6946], ["O", 0.6564, 0.1866, 0.7472], ["O", 0.704, 0.6794, 0.6964], ["O", 0.673, 0.3548, 0.6419], ["O", 0.3565, 0.6617, 0.963], ["O", 0.5844, 0.4864, 0.7478], ["Ti", 0.8274, 0.3606, 0.6658], ["O", 0.0562, 0.0245, 0.7609], ["O", 0.1793, 0.4885, 0.9138], ["O", 0.1923, 0.352, 0.9633], ["O", 0.3148, 0.8395, 0.6903], ["O", 0.0091, 0.9814, 0.6425], ["Hf", 0.8155, 0.3161, 0.8625], ["Ti", 0.3654, 0.0938, 0.8311], ["Ti", 0.3661, 0.0292, 0.6678], ["O", 0.5172, 0.7546, 0.702], ["Ti", 0.1366, 0.0724, 0.8859], ["O", 0.497, 0.1038, 0.6964], ["Ti", 0.7495, 0.9597, 0.8345], ["O", 0.6543, 0.9708, 0.9143], ["O", 0.9161, 0.9345, 0.697], ["Hf", 0.3344, 0.9956, 0.9381], ["O", 0.4837, 0.9962, 0.6425], ["Hf", 0.1195, 0.4347, 0.7326], ["O", 0.3587, 0.1977, 0.7432], ["O", 0.3667, 0.1711, 0.9641], ["Hf", 0.8531, 0.0348, 0.9321], ["O", 0.8522, 0.6754, 0.9646], ["O", 0.1793, 0.3007, 0.7056], ["Hf", 0.7019, 0.6257, 0.7813], ["Hf", 0.1721, 0.1281, 0.7246], ["Hf", 0.4916, 0.9273, 0.7159], ["O", 0.4768, 0.9676, 0.9648], ["Ti", 0.539, 0.0321, 0.8875], ["O", 0.6539, 0.9841, 0.8039], ["Ti", 0.0138, 0.8729, 0.6737], ["O", 0.3175, 0.1912, 0.8618], ["O", 0.6891, 0.7711, 0.8119], ["O", 0.7128, 0.0136, 0.708], ["O", 0.9019, 0.3733, 0.8234], ["Hf", 0.954, 0.5408, 0.7972], ["O", 0.3471, 0.1599, 0.643], ["Ti", 0.1595, 0.6846, 0.672], ["O", 0.9894, 0.506, 0.6444], ["Ti", 0.8107, 0.1883, 0.7291], ["O", 0.9959, 0.4947, 0.9608], ["Ti", 0.6744, 0.6837, 0.8915], ["O", 0.6316, 0.4727, 0.9109], ["O", 0.6659, 0.854, 0.9634], ["O", 0.1895, 0.0088, 0.692], ["O", 0.4913, 0.156, 0.9107], ["O", 0.8723, 0.2925, 0.9079], ["Ti", 0.6528, 0.5207, 0.6715], ["O", 0.9213, 0.7457, 0.7873], ["O", 0.4979, 0.6571, 0.9176], ["O", 0.8492, 0.1601, 0.9636], ["O", 0.9775, 0.9818, 0.9625], ["O", 0.4451, 0.8704, 0.7575], ["O", 0.9301, 0.014, 0.8221], ["O", 0.7911, 0.6512, 0.8665], ["O", 0.4899, 0.5019, 0.6425], ["O", 0.7509, 0.4589, 0.7828], ["Ti", 0.0227, 0.9428, 0.7962], ["O", 0.8229, 0.2086, 0.6444], ["Ti", 0.3145, 0.4722, 0.9342], ["O", 0.306, 0.6374, 0.6441], ["O", 0.023, 0.7078, 0.6888], ["Ti", 0.9765, 0.8065, 0.9382], ["O", 0.624, 0.7416, 0.7573], ["O", 0.4915, 0.4814, 0.9644], ["O", 0.3923, 0.8746, 0.9113], ["O", 0.0164, 0.7004, 0.9138], ["O", 0.6795, 0.8456, 0.6463], ["Hf", 0.5536, 0.2863, 0.7626], ["Ti", 0.9994, 0.4738, 0.9189], ["O", 0.1815, 0.5443, 0.6933], ["O", 0.7337, 0.4371, 0.6913], ["O", 0.3342, 0.5275, 0.7422], ["Ti", 0.7149, 0.8523, 0.6859], ["O", 0.1692, 0.3256, 0.6422], ["O", 0.4958, 0.5131, 0.8672], ["O", 0.4264, 0.9926, 0.8553], ["O", 0.9706, 0.2337, 0.7491], ["O", 0.1628, 0.9933, 0.9191], ["O", 0.6247, 0.3096, 0.8625], ["Ti", 0.5065, 0.8127, 0.9367], ["O", 0.199, 0.9906, 0.8114], ["Ti", 0.5281, 0.3564, 0.9418], ["Ti", 0.5089, 0.5888, 0.7266], ["O", 0.9592, 0.5133, 0.879], ["O", 0.0012, 0.1124, 0.8992], ["O", 0.0598, 0.9066, 0.8669]]}, "definitions": "The barrier for holes is the channel's valence edge less the insulator's, and that for electrons is the insulator's conduction edge less the channel's. By our own rule, the glass's valence edge passes over one filled level for every 20 anions, which in oxides usually puts it 0.2 to 0.7 eV under the highest, and with nitrogen can put it further. Its conduction edge passes over up to as many empty levels that are spread over fewer than ten atoms.", "run_times": ["r²SCAN and HSE06 on the channel's crystal (8 atoms): 8 s on 16 vCPUs (Intel Xeon).", "melt, quench and vibrations of the glass with PET-MAD, 6 runs (102 atoms): 1,561 to 2,541 s each on 4 vCPUs (AMD EPYC).", "r²SCAN relaxation of the glass in the DFT code, 6 runs (102 atoms): 176 to 588 s each on 16 vCPUs (AMD EPYC).", "levels of the glass in the DFT code, once with HSE06 and twice with dielectric-dependent PBE0, 6 runs (102 atoms): 340 to 670 s each on 16 vCPUs (AMD EPYC).", "melt and quench of the insulator on the channel with PET-MAD, 10 runs (279 atoms): 821 to 2,908 s each on 16 vCPUs (AMD EPYC, Intel Xeon).", "r²SCAN relaxation of the stack in the DFT code, 10 runs (375 atoms): 236 to 998 s each on 16 vCPUs (AMD EPYC, Intel Xeon)."]}